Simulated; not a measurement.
{"formula": "YCo3P2", "space_group": "C2/m", "property": "magnetic ground state among collinear orders", "method": {"name": "r²SCAN", "program": "dft", "known_error": "On metals of V to Ni other than oxides and halides in our tests, it told rightly whether a magnet has a net moment or is an antiferromagnet in 82 of 96, made strong magnets' net moments 14% too large on average, and gave moments to 13 of 22 that have no magnetic order. Its competing phases and elements may have used any of our builds. Put on one zero, their energies agreed within 0.13 meV per atom in nine of ten, but about one magnetic run in fifty ended in another state."}, "notes": ["The moments are spins alone, and a site's is that within a sphere whose radius is about 0.4 of its atom's shortest bond.", "A label such as Co1 counts that element's sites, in the structure's order.", "The polarisation is averaged over about 0.1 eV.", "Moments that are too large can reverse the polarisation's sign, as they do in iron.", "r²SCAN puts the magnetic metals Cr, Fe and Co too low in energy beside many of their compounds, so one that has been made can seem unstable, most of all where that element is among its competing phases."], "caution": "Some of these results are doubtful; see the notes after them.", "values": {"magnetic_order": "ferrimagnetic", "kind_of_order_is_decided_in_this_method": false, "net_moment_μB_per_formula_unit": 0.0, "site_moments_μB": {"Co1": -0.13, "Co2": 0.09, "Co3": 0.32, "Co4": -0.49, "Co5": 0.2}, "spin_polarisation_at_fermi_level_percent": 28, "list_of_orders": [{"order": "spins opposed in all of the Co4–Co5 pairs at 2.54 Å, none of the Co3–Co5 pairs at 2.56 Å, half of the Co4–Co4 pairs at 2.73 Å, half of the Co3–Co4 pairs at 3.99 Å and none of the Co3–Co3 pairs at 7.21 Å (0.2 to 0.7 μB on only 5/9 of the Co)", "energy_meV_per_magnetic_atom": -0.3}, {"order": "the ground state's order (spins opposed in all of the Co4–Co5 pairs at 2.54 Å, none of the Co3–Co5 pairs at 2.56 Å, none of the Co4–Co4 pairs at 2.73 Å, all of the Co3–Co4 pairs at 3.99 Å and none of the Co3–Co3 pairs at 7.21 Å)", "energy_meV_per_magnetic_atom": 0}, {"order": "spins opposed in none of the Co4–Co4 pairs at 2.73 Å, all of the Co3–Co4 pairs at 3.99 Å and all of the Co3–Co3 pairs at 7.21 Å (0.4 μB on only 4/9 of the Co)", "energy_meV_per_magnetic_atom": 0.9}]}, "structure": {"cell": {"a": 14.753, "b": 3.633, "c": 9.035, "beta": 106.8}, "sites": [["Y", "2a", 0, 0, 0], ["Y", "4i", 0.1551, 0, 0.6977], ["Co", "2d", 0, 0.5, 0.5], ["Co", "4i", 0.0476, 0, 0.3366], ["Co", "4i", 0.2179, 0, 0.3949], ["Co", "4i", 0.3222, 0, 0.034], ["Co", "4i", 0.373, 0, 0.7883], ["P", "4i", 0.1988, 0, 0.1324], ["P", "4i", 0.3596, 0, 0.5462], ["P", "4i", 0.4679, 0, 0.2245]], "relaxed_in": "r²SCAN", "starting_structure": "a calculated one from the Alexandria database"}, "ground_state": {"method": "r²SCAN", "program": "dft", "energy_above_hull_meV_per_atom": 44}, "notes_on_the_results": {"notes": ["Another order lies about as low in the rougher runs, and the net moment is small, so the kind of order isn't decided.", "By their coarse meshes of k-points, the list's energies can be several meV off.", "Another structure of this formula, one from the Materials Project in space group Pmmn, lies 36 meV per atom below the crystal.", "Spins are parallel out to 3.63 Å, and opposed in all of the Co3–Co4 pairs at 3.99 Å and in all at 4.16 Å. That leaves out the Co atoms with smaller moments. DFT often gives a metal weak moments that the real one lacks, so this one's may not be real.", "This is the lowest state found from 41 collinear starts. The list's distances and energies, per magnetic atom, are from rougher runs with fewer k-points, on the structure relaxed from parallel spins. With the two compared states relaxed and with the full k-points, none of them lies lower. Some spins of a parallel start turned over by themselves, so there is no relaxed parallel state to compare with. The list leaves out further states, from +1.8 up. The atoms that count as magnetic here are 4/9 of the Co."]}}